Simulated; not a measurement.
{"formula": "Sb2Se3", "space_group": "R-3m", "property": "Mössbauer parameters", "of": {"nucleus": "121Sb"}, "method": {"name": "r²SCAN+rVV10", "program": "dft", "known_error": "In our tests its isomer shifts missed 16 measured ones by 0.5 mm/s on average, and its quadrupole couplings missed 83 measured ones of various elements, three of them Sb's, by 10% in the median."}, "notes": ["The parameters are for atoms at rest. Velocities are for the γ ray of 37.13 keV. The coupling is eQVzz, for the ground level's tabulated quadrupole moment Q of −543 mb (Stone, IAEA, INDC(NDS)-0833, 2021).", "The isomer shift is against InSb, from the density at the nucleus by a straight line that is fitted to the measured shifts of 16 sites. In our tests that line put InSb itself at +0.47 mm/s, and not at zero. How well it ranks similar crystals hasn't been tested.", "Spin–orbit coupling is left out, which can move the gradients at and beside Sb. In our tests it moved some heavy elements' by next to nothing, and Bi's in Bi₂Se₃ by over half.", "The remaining notes are on the crystal's structure and ground state.", "With spin–orbit coupling a gap in r²SCAN+rVV10 is usually too narrow, so it needn't be nearer the real one than the gap without."], "caution": "The crystal's structure or ground state is in some doubt; see the notes after the results.", "values": {"sites": {"Sb": {"isomer_shift_mm_per_s": -7.25, "quadrupole_coupling_mm_per_s": 0.39, "Vzz_1e21_V_per_m2": -0.9, "asymmetry": 0, "Vzz_axis": "along c"}}}, "structure": {"cell": {"a": 4.03, "c": 28.992}, "sites": [["Sb", "6c", 0, 0, 0.3981], ["Se", "3a", 0, 0, 0], ["Se", "6c", 0, 0, 0.2153]], "relaxed_in": "r²SCAN+rVV10", "starting_structure": "a calculated one from the Open Quantum Materials Database"}, "ground_state": {"method": "r²SCAN+rVV10", "program": "dft", "energy_above_hull_meV_per_atom": 17, "magnetic_order": "none"}, "notes_on_the_results": {"notes": ["By Löwdin's projections, Sb's valence shell holds 1.93 s and 2.48 p electrons, of which the p orbital along the axis of Vzz holds 0.83 electrons, and the two across it 0.82 each on average. These counts move charge from anions to cations, so they compare only between sites with like neighbours, and to about 0.03 electron. In our tests an imbalance of under 0.2 electron followed the gradient poorly. In a few test crystals an s electron was worth about −19 mm/s of shift, and a p electron +1.", "The remaining notes are on the crystal's structure and ground state.", "The crystal lies 17 meV per atom above another structure of this formula, a measured one (COD 1537807) in space group Pnma, whose strongest bonds, judged by their lengths, form chains.", "In r²SCAN+rVV10, a gap as narrow as this crystal's is often half the real one, or less."]}, "run_times": {"this_property": ["r²SCAN+rVV10 single point with electric field gradients (5 atoms, 392 k-points): 9 s on 4 vCPUs (AMD EPYC).", "r²SCAN+rVV10 single point (5 atoms, 392 k-points): 11 s on 4 vCPUs (AMD EPYC).", "Together these used 80 vCPU-seconds."]}}